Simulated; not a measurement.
{"formula": "Sb2S3", "space_group": "C2/m", "property": "point defect", "of": {"defect": "interstitial Sb"}, "method": {"name": "r²SCAN+rVV10 supercell at one k-point, searched from several starting structures in PBEsol, corrected for its size, and set against HSE06's band edges", "program": "VASP 6.6.1, with our DFT code for the band edges and the permittivity, and pydefect 0.10.1 for the correction", "known_error": "This sort of defect wasn't checked systematically, but donors' levels deeper than 0.1 eV were 0.4 eV from measured ones on average, and anion vacancies' 0.6 eV; formation energies were 0.5 eV off for Schottky and Frenkel pairs, nearly all in halides, and a like calculation of neutral oxygen vacancies was 0.8 eV off."}, "notes": ["Charges from +3 to +1 were calculated, in a supercell of 50 atoms whose images lie 9.5 Å apart. There, at one mean-value k-point, away from Γ, VASP relaxed 16 defect structures with PBEsol, and then, with r²SCAN+rVV10, the best at each charge that the defect held. A relaxation stops, often at its first step in the second functional, once it is predicted to gain under 4 meV more in the first or 8 meV in the second, and that gain is counted. One that runs out of steps may have up to 50 meV left. The size correction (after Kumagai and Oba) uses a static permittivity of 7 to 92 by axis.", "Only its likeliest places were calculated, so a lower one may have been missed. Only the nearest neighbours are listed, so longer bonds may be left out.", "The remaining notes are on the crystal's structure and ground state.", "The gap in r²SCAN+rVV10 is typically 20 to 30% too narrow, by our tests."], "caution": "Some of these results are doubtful; see the notes after them.", "structure": {"cell": {"a": 14.374, "b": 3.793, "c": 9.482, "beta": 97.82}, "sites": [["Sb", "4i", 0.0068, 0, 0.2928], ["Sb", "4i", 0.2461, 0, 0.6832], ["S", "4i", 0.1509, 0, 0.1715], ["S", "4i", 0.3533, 0, 0.5034], ["S", "4i", 0.4301, 0, 0.1468]], "relaxed_in": "r²SCAN+rVV10", "starting_structure": "a guess, made by putting other elements into another crystal's structure, and relaxing or resizing it with learned potentials"}, "values": {"host_band_gap_eV": 1.76, "stable_charges": [3, 1], "further_charges_may_be_stable": true, "transition_levels": [{"charges": "+3/+1", "above_valence_band_eV": 1.01, "below_conduction_band_eV": 0.76}], "formation_energy_with_fermi_level_at_valence_band_top_eV": {"+3": -1.28, "+1": 0.73}, "formation_energy_with_fermi_level_in_mid_gap_eV": 1.36, "growth_for_these_energies": {"favours_the_defect": "most", "chemical_potentials_from_elements_at_0_K_eV": {"Sb": -0.04}, "in_equilibrium_with": ["solid SbS (structure by analogy)"]}, "opposite_growth": {"chemical_potentials_from_elements_at_0_K_eV": {"Sb": -0.46}, "in_equilibrium_with": ["solid SbS₂ (structure by analogy)"], "adds_to_formation_energy_eV": 0.42}}, "ground_state": {"method": "r²SCAN+rVV10", "program": "our DFT code", "energy_above_hull_meV_per_atom": 41, "magnetic_order": "none"}, "notes_on_the_results": {"notes": ["Aligned by the mean electrostatic potential, HSE06's valence-band top lies 0.26 eV below r²SCAN+rVV10's, and its conduction-band bottom 0.16 eV above r²SCAN+rVV10's, whose gap is 1.34 eV with the supercell's settings. These values leave out spin–orbit coupling, which narrows the ground state's gap by 0.04 eV. Unless it is said below, a deep level stays put while those edges move, so its depth changes by that edge's shift.", "The level (+3/+1) is where those two charges cross, but the charge +2 may be stable between them, since the search for a trapped electron found only one that has at most a quarter of its orbital on any one atom, and whose depth this method can't give. Such a carrier can still be a small polaron that one atom shares with its neighbours. By r²SCAN or r²SCAN+rVV10, with the self-interaction taken out, most that we examined had over two thirds of their orbital on seven atoms. The charge of +1 may not be stable at all, since the state at a charge of +2 may lie lower.", "At a charge of +3, it has 6 S at 2.68 Å and 2 Sb at 3.24 Å. At a charge of +1, it has 4 S at 2.57 to 2.90 Å and 1 Sb at 2.82 Å, and 2 S atoms have moved 0.9 to 1.1 Å off their sites.", "From its element at 0 K, whatever else that would form, it costs 0.04 eV less.", "No run was made at a negative charge, since the search stops where PBEsol shows no level of the defect's own for more electrons, so such a state isn't ruled out. The search stops at a charge of +3, though the defect has more electrons to lose. So a level may be missing, and the formation energy too high where the Fermi level is low.", "These further numbers aren't settled. A state at a charge of +2 isn't counted, since a carrier might trap itself more deeply. If it is counted, then by r²SCAN+rVV10's own states, at +3, +2 and +1, the metastable (+3/+2) lies 0.25 eV below the conduction-band bottom. A carrier in a wide orbital is counted from its band edge there, and moves with it from r²SCAN to HSE06. The energy of an electron in a wide orbital depends on the cell. At its one k-point, the perfect crystal's lowest empty level lies 0.35 eV above the conduction-band bottom. At a charge of +2 the search for a trapped electron found one that is bound by 0.60 eV, but only 17% of it lies on its leading atom. The distortion that traps the electron costs 0.59 eV, so that its light would peak at 0.58 eV.", "No charge more negative than +1 was calculated. The defect may rearrange again to take more carriers, so which of those are stable isn't known.", "These numbers aren't settled, and are only for information. With the Fermi level at the valence-band top, the formation energy came out at 2.49 eV at a charge of 0. Counted from the valence-band top, the runs put the level (+1/0) at 1.75 eV.", "With the Fermi level less than 0.43 eV above the valence-band top its energy is below zero, so it would form until it had pushed the Fermi level back.", "The remaining notes are on the crystal's structure and ground state.", "Started from a learned potential's guess instead, DFT relaxes the crystal into another form, with space group C2/m and 24.91 Å³ per atom, which is 13 meV per atom lower.", "The crystal lies 41 meV per atom above another structure of this formula, one from the Materials Project in space group Pnma."]}, "run_times": {"this_property": ["Our DFT code, r²SCAN single point, 2 runs (10 atoms): 8 s (40 k-points) and 14 s (144 k-points) on 4 vCPUs (AMD EPYC).", "Our DFT code, r²SCAN single point with band energies (10 atoms, 40 k-points, bands at 98 k-points): 8 s on 16 vCPUs (AMD EPYC).", "Our DFT code, r²SCAN single point with band energies, 4 runs (10 atoms): from 8 s (40 k-points, bands at 10 k-points) to 21 s (80 k-points, bands at 4 k-points) on 4 vCPUs (AMD EPYC), summing to 55 s.", "Our DFT code, HSE06 single point with band energies (10 atoms, 60 k-points, bands at 6 k-points): 2.8 min on 16 vCPUs (AMD EPYC).", "Our DFT code, r²SCAN DFPT Γ-point phonons, permittivity and Born charges with their ground state (10 atoms, 108 k-points, further k-points of its own for the field's response): 50 s on 16 vCPUs (AMD EPYC).", "Our DFT code, r²SCAN DFPT Γ-point phonons with their ground state (10 atoms, 432 k-points): 79 s on 16 vCPUs (AMD EPYC).", "pydefect, finite-size charge corrections, 23 runs: 2 to 10 s each on 4 vCPUs (AMD EPYC), summing to 84 s.", "Its runs, timed or not, include those on the perfect crystal, and any on an element, but not those behind its hull of competing phases."]}}